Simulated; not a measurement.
{"formula": "SrGe", "space_group": "Cmcm", "property": "relaxed structure and formation energy", "method": {"name": "r²SCAN", "program": "dft", "known_error": "On alloys and other crystals with few anions or none in our tests, it missed measured formation enthalpies by 0.05 eV per atom and volumes by 1.5% on average. Its competing phases and elements may have used any of our builds. Put on one zero, their energies agreed within 0.13 meV per atom in nine of ten, but about one magnetic run in fifty ended in another state."}, "notes": ["A learned potential took the relaxation's first steps, and DFT finished it. No distortion of lower symmetry was looked for, except any that an order of spins or orbitals brings, so the crystal may be unstable against one.", "The states at the Fermi level are averaged over about 0.1 eV.", "A label such as Sr1 counts that element's sites, in the structure's order.", "A crystal with this formula and space group has been made, but this one began from another, predicted structure, and needn't have the same arrangement of atoms.", "The formation energy is relative to fcc Sr (ferromagnetic in r²SCAN, unlike the real metal; the moments lower that metal by about 8 meV per Sr atom) and diamond Ge."], "structure": {"cell": {"a": 4.819, "b": 13.966, "c": 6.86}, "sites": [["Sr", "4c", 0, 0.0447, 0.25], ["Sr", "4c", 0, 0.7748, 0.25], ["Ge", "8f", 0, 0.4079, 0.0621]], "relaxed_in": "r²SCAN", "before_relaxation": {"source": "a calculated one from the Alexandria database", "space_group": "Cmcm", "cell": {"a": 4.831, "b": 14.095, "c": 6.888}, "sites": [["Sr", "4c", 0, 0.046, 0.25], ["Sr", "4c", 0, 0.7748, 0.25], ["Ge", "8f", 0, 0.4076, 0.0611]]}}, "values": {"formation_energy_eV_per_atom": -0.704, "energy_above_hull_meV_per_atom": 18, "cohesive_energy_eV_per_atom": 3.54, "band_gap_eV": 0.0, "states_at_fermi_level_per_eV_per_atom": 0.37, "unenhanced_sommerfeld_coefficient_mJ_per_K2_per_mol_of_atoms": 0.88, "density_g_per_cm3": 4.61, "volume_Å3_per_atom": 28.86, "magnetic_order": "none", "dimensions_of_bonding": 3, "is_polar": false, "nearest_neighbours_Å": {"Ge–Ge": 2.58, "Sr–Ge": 3.29}, "neighbours": {"Sr1": "8 Ge (4 at 3.29 and 4 at 3.33 Å) and 5 Sr (2 at 3.65, 1 at 3.77 and 2 at 4.02 Å)", "Sr2": "6 Ge (4 at 3.30 and 2 at 3.33 Å) and 3 Sr (1 at 3.77 and 2 at 4.02 Å)", "Ge": "2 Ge at 2.58 and 2.71 Å (108° apart) and 7 Sr (2 at 3.29, 2 at 3.30 and 3 at 3.33 Å)"}, "lowest_mixture_of_other_formulas": [{"formula": "Sr7Ge6", "space_group": "Pnma", "share_of_atoms": 0.65, "formation_energy_eV_per_atom": -0.695, "structure_is_from": "the Materials Project"}, {"formula": "Sr3Ge4", "space_group": "P6_3/m", "share_of_atoms": 0.35, "formation_energy_eV_per_atom": -0.654, "structure_is_by_analogy": true}], "energy_above_that_mixture_meV_per_atom": -23}, "notes_on_the_results": {"notes": ["The hull is built from a list of measured and predicted phases of these elements, in the same method. Most of those were relaxed by a learned potential and then loosely by DFT, which in a few left the potential's cell as it was. Where a further search of such a phase's structure and magnetic order ended lower and lowers the hull, that result counts.", "The crystal lies 18 meV per atom above another structure of this formula, a measured one (COD 2311053) in space group Cmcm too but with its atoms arranged differently. That structure has a formation energy of −0.721 eV per atom and 28.8 Å³ per atom, and is listed with 4 atoms in its primitive cell. On its own mesh of k-points, that structure's gap is zero in r²SCAN.", "No moments survive from a start with parallel spins."]}, "run_times": {"relaxation_and_ground_state": ["The learned potential PET-MAD, first guess at the structure, which DFT may not use (8 atoms): 11 s on 4 vCPUs (AMD EPYC).", "r²SCAN single point, 4 runs (8 atoms): from 13 s (144 k-points, light settings) to 32 s (420 k-points) on 4 vCPUs (Intel Xeon), summing to 94 s.", "r²SCAN relaxation, 2 runs (8 atoms): 9 s (160 k-points, 5 steps) and 15 s (420 k-points, 4 steps) on 16 vCPUs (Intel Xeon).", "r²SCAN single point with band energies (8 atoms, 192 k-points, bands at 190 k-points): 9 s on 16 vCPUs (Intel Xeon).", "Together these used 16 vCPU-minutes."]}}